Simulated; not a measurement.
{"formula": "Cs3LaI6", "space_group": "P4_2/m", "property": "band gap", "method": {"name": "HSE06, without phonons or spin–orbit coupling, but for the values that name the coupling", "program": "dft"}, "notes": ["HSE06's band edges were sought on its k-mesh, at points where the ground state's bands lie at or near their edges, and where its own levels pointed to a narrower gap. So a place that symmetry doesn't fix is usually taken from those bands, and is only rough.", "The change that spin–orbit coupling makes to the gap is from HSE06 made self-consistent with it.", "HSE06's band edges weren't searched for again with the coupling, so its gap with that may really be narrower.", "Coordinates of k are in the reciprocal axes of the conventional cell."], "caution": "The crystal's structure or ground state is in some doubt; see the notes after the results.", "structure": {"cell": {"a": 10.542, "c": 8.645}, "sites": [["Cs", "2a", 0, 0, 0], ["Cs", "4j", 0.4062, 0.2314, 0], ["La", "2c", 0, 0.5, 0], ["I", "4j", 0.2891, 0.5748, 0], ["I", "8k", 0.0675, 0.2965, 0.2557]], "relaxed_in": "r²SCAN+rVV10", "starting_structure": "a calculated one from the Materials Project"}, "values": {"band_gap_eV": 4.23, "gap_type": "indirect", "valence_top_at": "near k = (0.44, 0.22, 0.44)", "conduction_bottom_at": "Γ", "least_direct_gap_eV": 4.27, "least_direct_gap_at": "Γ", "band_gap_with_spin_orbit_eV": 3.94, "gap_type_with_spin_orbit": "direct, or nearly so", "least_direct_gap_with_spin_orbit_eV": 3.94}, "ground_state": {"method": "r²SCAN+rVV10", "program": "dft", "energy_above_hull_meV_per_atom": 0, "band_gap_eV": 3.72, "band_gap_with_spin_orbit_eV": 3.42, "magnetic_order": "none"}, "notes_on_the_results": {"notes": ["The remaining notes are on the crystal's structure and ground state.", "The ground state's band edges weren't searched for again with spin–orbit coupling, so its gap with that may be too wide."], "on_the_method": {"known_error": "In our tests on ten ionic halides to which it gave 4 to 6 eV, HSE06 was 1.1 to 2.6 eV narrower than the measured band gap."}}, "run_times": {"this_property": ["HSE06 single point with band energies, 2 runs (20 atoms): 22 s (4 k-points, bands at 2 k-points) and 48 s (8 k-points, bands at 3 k-points) on 32 vCPUs.", "HSE06+SOC single point with band energies (20 atoms, 4 k-points, bands at 2 k-points): 94 s on 32 vCPUs (AMD EPYC).", "Together these used 87 vCPU-minutes."]}}